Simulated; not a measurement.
{"formula": "DyRh3Si2", "space_group": "P6/mmm", "property": "relaxed structure and formation energy", "method": {"name": "r²SCAN", "program": "our DFT code", "known_error": "On compounds of trivalent lanthanides with 4f in the core in our tests, it missed measured volumes by 1.5% and five formation enthalpies by 0.1 eV per atom on average. Its competing phases and elements may have used one too. Put on one zero, their energies agreed within 0.13 meV per atom in nine of ten, but about one magnetic run in fifty ended in another state."}, "notes": ["A learned potential took the relaxation's first steps, and DFT finished it. No distortion of lower symmetry was looked for, except any that an order of spins or orbitals brings, so the crystal may be unstable against one.", "The hull is built from a list of measured and predicted phases of these elements, in the same method. Most of those were relaxed by a learned potential and then loosely by DFT, which in a few left the potential's cell as it was.", "The states at the Fermi level are averaged over about 0.1 eV.", "The formation energy is relative to hcp Dy (taken without spin, though weak 5d moments would lower it by about 20 meV per atom), fcc Rh and diamond Si.", "A real form can lie above another if it is made at high pressure or temperature. DFT can also misrank two forms, as r²SCAN puts rutile above anatase, and hcp Co above bcc.", "Dy is calculated as trivalent, with its 4f electrons held in the core, so their moment and levels are left out. Its PAW file is pslibrary's, regenerated with an added f projector that was set by agreement with VASP.", "Holding 4f in the core leaves false steps in formation energy from one lanthanide to the next. The energy above the hull mostly cancels these steps. A frozen 4f shell overstates the lanthanides' contraction. In our r²SCAN tests against measured cells, insulators' volumes were typically 2% too large with Pr or Nd and 1 to 2% too small with Dy to Tm, against 0.5% too large with Y, La or Lu."], "structure": {"cell": {"a": 5.486, "c": 3.638}, "sites": [["Dy", "1a", 0, 0, 0], ["Rh", "3g", 0.5, 0, 0.5], ["Si", "2c", "1/3", "2/3", 0]], "relaxed_in": "r²SCAN", "before_relaxation": {"source": "a calculated one from the Materials Project", "space_group": "P6/mmm", "cell": {"a": 5.483, "c": 3.649}, "sites": [["Dy", "1a", 0, 0, 0], ["Rh", "3g", 0.5, 0, 0.5], ["Si", "2c", "1/3", "2/3", 0]]}}, "values": {"formation_energy_eV_per_atom": -1.091, "energy_above_hull_meV_per_atom": 52, "band_gap_eV": 0.0, "states_at_fermi_level_per_eV_per_atom": 0.24, "unenhanced_sommerfeld_coefficient_mJ_per_K2_per_mol_of_atoms": 0.57, "density_g_per_cm3": 9.23, "volume_Å3_per_atom": 15.81, "magnetic_order_without_4f_moments": "none", "dimensions_of_bonding": 3, "is_polar": false, "nearest_neighbours_Å": {"Rh–Si": 2.41, "Dy–Si": 3.17}, "neighbours": {"Dy": "6 Si at 3.17 Å, 12 Rh at 3.29 Å and 2 Dy at 3.64 Å", "Rh": "4 Si at 2.41 Å, 4 Rh at 2.74 Å and 4 Dy at 3.29 Å", "Si": "6 Rh at 2.41 Å, 3 Dy at 3.17 Å and 3 Si at 3.17 Å"}, "lowest_mixture_of_other_formulas": [{"formula": "DyRh6Si4", "space_group": "P-6m2", "share_of_atoms": 0.458, "formation_energy_eV_per_atom": -1.054, "structure_is_from": "OQMD"}, {"formula": "DyRh2Si", "space_group": "Cmcm", "share_of_atoms": 0.333, "formation_energy_eV_per_atom": -1.113, "structure_is_by_analogy": true}, {"formula": "DyRh2Si2", "space_group": "I4/mmm", "share_of_atoms": 0.208, "formation_energy_eV_per_atom": -1.202, "structure_is_from": "the Materials Project"}], "energy_above_that_mixture_meV_per_atom": 14}, "measured": ["Measured: volume 15.38 Å³/atom (diffraction)."], "notes_on_the_results": {"notes": ["The crystal lies 52 meV per atom above another structure of this formula, one built by analogy with a form of YRh₃Si₂, in space group Imma. That structure has a formation energy of −1.142 eV per atom and 15.7 Å³ per atom, and is listed with 12 atoms in its primitive cell. On its own mesh of k-points, that structure's gap is zero in r²SCAN.", "The relaxed crystal is itself among the listed phases, one from the Materials Project, and the Materials Project or the COD lists a sample in its space group.", "No lower state came from starting with parallel spins."]}, "run_times": {"relaxation_and_ground_state": ["The learned potential PET-OMat, first guess at the structure, which DFT may not use (6 atoms): 9 s on 4 vCPUs (AMD EPYC).", "Our DFT code, r²SCAN single point, 5 runs (6 atoms): from 7 s (490 k-points, light settings) to 12 s (1,134 k-points) on 4 vCPUs (AMD EPYC), summing to 46 s.", "Our DFT code, r²SCAN relaxation (6 atoms, 490 k-points, 5 steps): 26 s on 4 vCPUs (Intel Xeon).", "Our DFT code, r²SCAN relaxation (6 atoms, 1,134 k-points, 4 steps): 8 s on 16 vCPUs (AMD EPYC).", "Our DFT code, r²SCAN single point with band energies (6 atoms, 539 k-points, bands at 190 k-points): 11 s on 4 vCPUs (AMD EPYC).", "Together these used 8.3 vCPU-minutes."]}}